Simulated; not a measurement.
{"fragment": "PtCl2(CO)2", "formula": "PtC2O2Cl2", "covered_by": "H*, 4 in the cell, or 2.5 a nm²", "face": "PtSi(011)", "about": "Part of a network of reactions for the thermal atomic layer deposition of PtSi on itself. The slab was cut from the crystal at rev-vdW-DF2's lattice (a = 5.657, b = 3.626, c = 5.967 Å), and is 8.2 Å thick, with its lowest 50% of atoms held and Si outermost. In rev-vdW-DF2 it had the lowest surface energy of 37 endings of 9 low-index faces that aren't polar, each in its smallest cell, at chemical potentials midway between those of the film's equilibria with its two neighbouring solids. In rev-vdW-DF2's tests of this slab with Cl, CO and an adatom, a finer k-mesh than the energies' moved an energy of adsorption by up to 0.02 eV (1.4%), and more held layers by 0.11 eV (9.7%), where the percentages are of those energies' mean size.", "method": "Plane-wave PAW DFT in our DFT code. rev-vdW-DF2 made the structures and vibrations, from starts that learned potentials proposed, and r²SCAN+rVV10, optB88-vdW and RPBE are single points on those structures. optB88-vdW is close kin to rev-vdW-DF2, so their agreement shows little. RPBE has no dispersion, so it binds large fragments too weakly, to the slab and to each other. A star marks what is adsorbed. Energies are electronic, with no zero-point energy unless they say so. PET-MAD ran with D3 dispersion. The slab is Pt48Si48, with its lowest 48 atoms held, in a cell of 1.58 nm² by 25 Å, with a dipole correction. Its k-mesh is 2×2 shifted for structures and 2×2 shifted for energies, which are extrapolated from a Gaussian smearing of 0.2 eV. Each energy had a search for lower electronic states. rev-vdW-DF2's also tested for a magnet, and the other methods have spin only where it found one. In a bond or a structure the slab's atoms are marked (s) and the layer's (l), and z is from the slab's highest atom under the layer alone. Atoms count as bonded within 1.22 times the sum of their covalent radii plus 0.1 Å, and hollows of different stacking aren't told apart. Wavenumbers are with the slab held still, so by the reduced mass the stretch of a bond to one of its atoms is too low, by up to about half where that atom is much the lighter. The layer is held still too, so the stretch of a heavy atom's bond to one of its light atoms can be several times too low. The layer's copies are spectators, and whatever the equation names is added to them. Every structure has that same count, which stay whole on the slab but are arranged anew, and its energy is taken against the layer alone, as its own search arranged it, which needn't be the lowest way. What is added can squeeze the spectators into the rest of a small cell, which can cost more than on a wide face at this coverage. Only a metal atom that is added, bare or in a complex, may bond to spectators, and not if one of its ligands is their like. Any other bond to one counts as another species, and so as another step. Whether such a layer would form, or last at a process's temperature, isn't tested here.", "the_layer_alone_in_rev-vdW-DF2": {"copies_by_their_bonds": {"H to 1 Si": 4}}, "known_errors": ["Against 9 binding energies of H, O and small molecules on Ru, Rh and Ir, derived from measurements, the mean absolute error was 0.33 eV (29% of the mean size) in rev-vdW-DF2, 0.49 (43%) in r²SCAN+rVV10, 0.33 (29%) in optB88-vdW and 0.29 (25%) in RPBE. In rev-vdW-DF2, all of them were too strong. RPBE's error is mostly that of NH₃ and two alkanes, which it binds too weakly or not at all. In rev-vdW-DF2, 7 differences between them of over 0.2 eV (0.61 on average) were 25% off, and 100% had the right sign. So rev-vdW-DF2 missed our pass mark (0.2 eV and 25%, with differences under 50% off and 85% right in sign). Trends between faces are barely tested. No measured case had a halogen, a precursor or a large ligand, or was on Mo or a compound.", "In all 26 whole reactions that were checked against tabulated enthalpies (of metal halides, carbonyls and RuO₄), all four methods put the way from the gaseous precursor to the film too far uphill, by a mean 1.6 to 1.9 eV a molecule (47% to 57% of the mean size). Their spread doesn't show this error, and how it's shared among the steps is unknown.", "That check is of clean faces. Among spectators only two values were checked, water's binding among O on Ru and CO's barrier to burning among O on Rh (with 0.44 of a layer, against the measured 0.5), and the mean absolute error was 0.18 eV (20% of the mean size) in rev-vdW-DF2, 0.33 (37%) in r²SCAN+rVV10, 0.18 (21%) in optB88-vdW and 0.27 (30%) in RPBE. These are too few for a pass.", "A lower arrangement may exist. A fragment that is no step's reactant has seldom had such a start.", "Of 161 random states and tops on covered faces, a search twice as long from another seed found one lower by over 0.1 eV for 29 (18%), by 1.12 eV at most, and only a higher one for 25. It found one for 1 of the 2 that had none.", "In 14 random cases with no spin in the narrower cells, VASP's r²SCAN+rVV10 gave the saddles' heights over their two ends within 0.008 eV of this program's on average (1.0% of their mean size), and 0.04 eV at worst."], "search": "The learned potential PET-MAD relaxed 56 starts, and then 48 changes to the lowest. The starts brought the free molecule down onto the layer or into a hole in it, or took its poses from the clean face, so a lower form may lie behind a barrier. One more had DFT's state on the clean face, held while the spectators settled. Some were set aside, as it broke up (14 starts). Another learned potential relaxed the lowest again. DFT relaxed 6 of the proposed structures.", "reaction": "PtCl2(CO)2(g) → PtCl2(CO)2*", "its_energy_eV": {"covered": {"rev-vdW-DF2": -1.91, "r²SCAN+rVV10": -2.26, "optB88-vdW": -1.94, "RPBE": -0.25, "range": "2.01 eV, 126% of their mean size (0.35 eV without RPBE)", "signs": "agree"}}, "in_rev-vdW-DF2": {"bonded": "Pt to 1 Pt and 1 Si; C to 1 Si; Cl to 1 Pt (×2)", "bonds_to_the_slab_Å": {"Pt1–Si(s)": [2.44], "Pt1–Pt(s)": [2.78], "C2–Si(s)": [1.92], "Cl6–Pt(s)": [2.61], "Cl7–Pt(s)": [2.6]}, "own_bonds_Å": {"Pt1–C2": 2.08, "C2–O3": 1.19, "Pt1–C4": 1.9, "C4–O5": 1.15, "Pt1–Cl6": 2.63, "Pt1–Cl7": 2.62}, "bader_charge_e": -1.34, "bader_charges_e": {"Pt1": 0.2, "C2": 0.42, "O3": -1.06, "C4": 1.08, "O5": -1.07, "Cl6": -0.45, "Cl7": -0.46}, "work_function_eV": {"the_layer_alone": 4.96, "with_it": 5.29}, "to_the_nearest_spectators_Å": ["Cl7–H(l) 2.87", "Cl6–H(l) 2.91", "Cl6–H(l) 3.20"], "structure_Å": "Pt1 0.00 0.00 1.61; C2 -1.63 -1.30 1.71; O3 -2.14 -1.65 2.72; C4 -0.26 0.69 3.36; O5 -0.45 1.19 4.37; Cl6 1.30 -2.29 1.64; Cl7 2.26 1.33 1.53; Pt(s) 0.01 -0.42 -1.14; Si(s) -0.88 1.61 0.00; Si(s) -1.96 -1.66 -0.15; Pt(s) 2.14 -2.51 -0.82; Pt(s) 1.53 2.01 -0.88; H(l) 2.08 4.20 1.47; H(l) 3.96 -1.10 1.48; H(l) 3.12 -4.91 1.43"}, "notes": ["So that value says nothing of the layer's effect, and isn't given."], "doubts": ["Some of these results are doubtful; see the notes after them."], "notes_on_the_results": {"doubts": ["PtCl2(CO)2* has a pose 0.25 eV lower in rev-vdW-DF2 that counts as broken, though its Pt–Cl distance is only 2.92 Å, so its energy depends on where a bond is taken to end.", "In rev-vdW-DF2 3 of 6 starts of PtCl2(CO)2* didn't stay as they were. The lowest of those became PtCl(CO)2* + Cl*, 0.35 eV below the given state, which may be short-lived.", "On PET-MAD 14 of 56 starts of PtCl2(CO)2* broke up, so it may split where it reaches the slab, as most of those starts put it in a ready hole in the layer. Its state is only the lowest that stayed whole."]}, "run_times": ["a search for a fragment's layers with the learned potential PET-MAD (133 atoms): 5,691 s on 16 vCPUs (AMD EPYC).", "anneals by molecular dynamics, and relaxations with a learned potential, and not DFT (100 atoms): 104 s on one shared H100.", "relaxations with a learned potential, and not DFT, 2 runs (100 to 107 atoms): 1 to 2 s each on one shared H100.", "rev-vdW-DF2 relaxation of a slab in our DFT code, 10 runs (100 to 107 atoms): 81 to 712 s each on 16 vCPUs (AMD EPYC, Intel Xeon).", "rev-vdW-DF2 single point on a slab in our DFT code, with a search for lower electronic states, 7 runs (100 to 107 atoms): 39 to 449 s each on 16 vCPUs (AMD EPYC, Intel Xeon).", "a search for a fragment's poses with the learned potential PET-MAD (103 atoms): 3,797 s on 16 vCPUs (Intel Xeon).", "a search for a fragment's poses among spectators with the learned potential PET-MAD (107 atoms): 1,365 s on 16 vCPUs (Intel Xeon).", "a search for spectators' places around a held fragment with the learned potential PET-MAD (107 atoms): 66 s on 16 vCPUs (Intel Xeon).", "r²SCAN+rVV10 single point on a slab in our DFT code, with a search for lower electronic states, 4 runs (100 to 107 atoms): 139 to 601 s each on 16 vCPUs (AMD EPYC, Intel Xeon).", "optB88-vdW single point on a slab in our DFT code, with a search for lower electronic states, 4 runs (100 to 107 atoms): 55 to 80 s each on 16 vCPUs (AMD EPYC, Intel Xeon).", "RPBE single point on a slab in our DFT code, with a search for lower electronic states, 4 runs (100 to 107 atoms): 35 to 81 s each on 16 vCPUs (AMD EPYC, Intel Xeon).", "rev-vdW-DF2 force constants of an adsorbate by finite differences in our DFT code, 2 runs (107 atoms): 679 to 829 s each on 16 vCPUs (AMD EPYC, Intel Xeon).", "rev-vdW-DF2 relaxation with a molecule's height held in our DFT code, with the learned potential PET-MAD choosing the steps, 2 runs (107 atoms): 511 to 599 s each on 16 vCPUs (AMD EPYC)."]}